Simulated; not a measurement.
{"formula": "Ca2Ag3TaO6", "space_group": "C2/m", "property": "large polarons", "method": {"name": "r²SCAN, by Fröhlich's model and Feynman's solution of it, from the band masses, the Born charges and the vibrations at Γ", "program": "dft", "known_error": "In our tests on six simple semiconductors and halides, the electrons' coupling lay within 20% of the value that follows from measurements in five (listed by Devreese, arXiv:cond-mat/0004497) and was half of it in CuCl (whose measured phonon we took from memory), and holes, edges of d or f bands and compounds of Pb, Bi or Po weren't tested."}, "notes": ["Spin–orbit coupling is left out. Where an edge is made of the levels of Ta, other than s levels, it can change that carrier's mass severalfold, and the other values change with the mass.", "Masses are in electron masses, at the polar phonons' energy from each band edge, and α is the Fröhlich coupling. The model leaves out short-range forces, which can trap a carrier whatever its α.", "Here k is in the reciprocal vectors of the cell that is given.", "The remaining notes are on the crystal's structure and ground state.", "r²SCAN puts Cu's and Ag's filled d levels too high, so such a compound's gap is typically 0.8 to 1.5 eV too narrow, and can close."], "values": {"electron_frohlich_coupling": 1.27, "electron_polaron_binding_meV": 84, "electron_polaron_mass_m_e": 0.71, "hole_frohlich_coupling": null, "hole_polaron_binding_meV": null, "hole_polaron_mass_m_e": null, "mean_longitudinal_polar_phonon_meV": 66}, "structure": {"cell": {"a": 5.827, "b": 10.102, "c": 6.546, "beta": 107.6}, "sites": [["Ag", "2a", 0, 0, 0], ["Ag", "4g", 0, 0.3477, 0], ["Ca", "4h", 0, 0.1667, 0.5], ["Ta", "2d", 0, 0.5, 0.5], ["O", "4i", 0.1522, 0, 0.3289], ["O", "8j", 0.0871, 0.3547, 0.3299]], "relaxed_in": "r²SCAN", "starting_structure": "a guess, made by putting other elements into another crystal's structure, and relaxing or resizing it with learned potentials"}, "ground_state": {"method": "r²SCAN", "program": "dft", "energy_above_hull_meV_per_atom": 0, "magnetic_order": "none"}, "notes_on_the_results": {"notes": ["ε∞ is 4.89 and ε₀ is 10.5, and 1/ε∞ − 1/ε₀, as a mean over directions, is 0.109. The longitudinal polar modes that screen most lie between 50 and 84 meV.", "Electrons, at Γ: the conductivity mass is 0.54, and α uses ⟨√m⟩² = 0.61. Summed over the polar modes, α is 1.27, and with a mean phonon of 65 meV the length √(ħ/2mω) is 9.8 Å. The polaron is bound by 83.9 meV, and its mass is 0.71. With the band's anisotropy, the coupling adds to the polaron's mass, to first order, as α = 1.46 would in a round band. By direction and band, the masses run from about 0.26 to 1.1 or more, so one mass stands for them only roughly.", "Holes, at the zone-boundary point k = (0, 0, 0.5): the conductivity mass is 4.2, and α uses ⟨√m⟩² = 6.4, over 2 bands. Summed over the polar modes, α is 3.93, and with a mean phonon of 66 meV the length √(ħ/2mω) is 3.0 Å. The polaron is bound by 276 meV, and its mass is 12. With the band's anisotropy, the coupling adds to the polaron's mass, to first order, as α = 4.50 would in a round band. The bands' mixing, which is left out, would make the polaron heavier. By direction and band, the masses run from about 1.3 to 24 or more, so one mass stands for them only roughly. So heavy a carrier, with so short a length, may really be a small polaron, which this model doesn't describe. The conductivity mass and the polaron's mass are unsure, since they depend on how the band is interpolated and averaged between the calculated directions. The band is no ellipsoid, and by a rough estimate its warping could change the polaron's mass by over a fifth. None of these numbers for the holes counts as a value, since in some directions their band turns back short of the energy at which its mass is fitted, so that the fitted masses jump from one direction to the next, and since in r²SCAN another valley at a point near k = (0.37, 0.38, 0.06), or a flat stretch of the band, lies within 0.05 eV of their edge, and the model leaves that out.", "Each band within 0.12 eV of an edge is calculated out to 0.4 Å⁻¹ from it, and interpolated smoothly between the calculated directions. The conductivity mass is from the carriers' mean squared speed in those bands, by Boltzmann's weights. Their kT is set to two fifths of the phonons' energy, so that a parabolic band's current would be carried at that energy.", "For the coupling and the range of masses, a band is taken as a parabola in each direction, which understates α and the polaron's mass where it flattens further out. Where it doesn't reach the phonons' energy, the parabola is fitted where it comes nearest to that, and is rough. In the coupling, a split-off band counts by its Boltzmann factor at 300 K, or is left out if it's over 0.04 eV away and flat in some direction. A polaron's mass is the conductivity mass times the factor that Feynman's whole solution gives for the ellipsoid that best fits its band."]}, "run_times": {"this_property": ["r²SCAN DFPT Γ-point phonons, permittivity and Born charges with their ground state (12 atoms, 100 k-points, further k-points of its own for the field's response): 26 s on 16 vCPUs (AMD EPYC).", "r²SCAN single point with band energies, 2 runs (12 atoms, 60 k-points, bands at 105 k-points): 10 to 12 s each on 16 vCPUs (Intel Xeon).", "r²SCAN single point with band energies, 2 runs (12 atoms, 60 k-points): 11 s (bands at 17 k-points) and 13 s (bands at 34 k-points) on 4 vCPUs (Intel Xeon).", "Together these used 14 vCPU-minutes."]}}